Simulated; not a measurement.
{"formula": "Na5GeAs3", "space_group": "P2_1/c", "property": "refractive index and optical absorption", "method": {"name": "r²SCAN by independent particles, moved to HSE06's gap, without excitons, local fields, phonons or spin–orbit coupling", "program": "dft", "known_error": "In our tests on 54 crystals with direct gaps over 1.2 eV, it missed the refractive index measured below the gap by 3% on average, while Abbe numbers were about a quarter too high, and absorption near the edge was often only half the measured."}, "notes": ["The onsets share the error of HSE06's gap. In our tests on 150 semiconductors to which it gave 1 to 4 eV, HSE06 missed the measured gap by 0.3 eV on average, and was up to about 1 eV too narrow in ionic ones."], "values": {"refractive_index_at_long_wavelengths": 2.92, "electronic_permittivity": 8.51, "refractive_index_at_589_nm": 3.35, "refractive_index_at_589_nm_by_polarisation": {"along b": 3.13, "at 55° from c": 3.25, "at 24° from a": 3.66}, "birefringence_at_long_wavelengths": 0.064, "birefringence_at_589_nm": 0.534, "abbe_number": null, "onset_of_direct_absorption_at_1_per_μm_eV": 1.36, "onset_above_band_gap_eV": 0.08, "onset_of_direct_absorption_at_10_per_μm_eV": 1.83, "direct_absorption_at_589_nm_per_μm": 20, "efficiency_of_an_ideal_solar_cell_0.5_μm_thick_by_direct_absorption_percent": 30.9}, "structure": {"cell": {"a": 8.282, "b": 7.527, "c": 15.771, "beta": 121.61}, "sites": [["Na", "4e", 0.0035, 0.1632, 0.0809], ["Na", "4e", 0.0797, 0.0044, 0.7578], ["Na", "4e", 0.2624, 0.5179, 0.0868], ["Na", "4e", 0.3154, 0.6463, 0.7421], ["Na", "4e", 0.4153, 0.0351, 0.0852], ["Ge", "4e", 0.341, 0.1438, 0.4122], ["As", "4e", 0.072, 0.235, 0.9182], ["As", "4e", 0.3427, 0.6903, 0.9329], ["As", "4e", 0.359, 0.2396, 0.2697]], "relaxed_in": "r²SCAN", "starting_structure": "a measured one from the Crystallography Open Database"}, "ground_state": {"method": "r²SCAN", "program": "dft", "energy_above_hull_meV_per_atom": 0, "magnetic_order": "none"}, "notes_on_the_results": {"notes": ["Every transition is moved up by 0.16 eV, which makes the least direct gap 1.27 eV, as in HSE06. That is also its band gap.", "The transition across r²SCAN's least direct gap, at Γ, is allowed: its Kane energy 2|p|²/m is 2.12 eV, as a mean over polarisations. Another strong transition lies only 0.13 eV higher, and isn't counted.", "Some polarisation reaches 1 per μm at 1.31 eV, and at 1.42 eV all of them do, a spread of 0.11 eV. The first polarisation lies along b and the last at 46° from a, 90° apart.", "Up to 8 eV, the mean ε₂, smoothed by 0.1 eV, has peaks of 6.4 at 2.2 eV, 9.5 at 3.3 eV and 10 at 5.1 eV.", "Light of 589 nm lies above the direct gap, so the index there is the real part of a complex one, which we haven't tested and which can change fast with the wavelength. The mean index doesn't rise from 656 nm to 486, where it is 3.58 and 3.15, so it has no Abbe number.", "Sunlight (AM1.5G) offers 36.6 mA/cm² above the band gap of 1.27 eV, of which a film 500 nm thick on a mirror, with no reflection at its front, absorbs 34.3. With only the radiative loss of a perfect absorber with that gap, a film's efficiency would be 30.9%.", "The remaining notes are on the crystal's structure and ground state.", "At its size, the gap in r²SCAN is typically 20 to 40% too narrow, by our tests, and can be under half the real one."]}, "run_times": {"this_property": ["HSE06 single point with band energies (36 atoms, 12 k-points, bands at 7 k-points): 54 s on 32 vCPUs (AMD EPYC).", "r²SCAN single point with independent-particle optics (36 atoms, 24 k-points, 12-point k-mesh for the optics, 362 bands, k·p interpolation between the k-points): 95 s on 16 vCPUs (AMD EPYC).", "r²SCAN single point with independent-particle optics (36 atoms, 24 k-points, 1 k-point for the optics, 52 empty bands): 27 s on 16 vCPUs (AMD EPYC).", "Together these used 61 vCPU-minutes."]}}